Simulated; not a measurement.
{"formula": "BiInV2O8", "space_group": "P-3m1", "property": "effective masses", "method": {"name": "r²SCAN without spin–orbit coupling or phonons, as the bare bands' conductivity masses, averaged over each edge's carriers at 300 K", "program": "The DFT code and BoltzTraP2 26.3.1", "known_error": "Without spin–orbit coupling, masses in compounds of Tl, Pb, Bi, Po or At can be far off, and in our tests on two lead chalcogenides were about four times the measured ones or more."}, "notes": ["A carrier's mass is the harmonic mean over directions.", "The distance to the next band is the least at one k-point, among the states within 0.1 eV of the edge.", "Spin–orbit coupling on its heavy atoms can change the masses markedly.", "Values are capped at 50 mₑ. A heavier mass is only rough, and the interpolation's noise can make it far too light.", "The remaining notes are on the crystal's structure and ground state.", "With spin–orbit coupling a gap in r²SCAN is usually too narrow, so it needn't be nearer the real one than the gap without."], "caution": "Some of these results are doubtful; see the notes after them.", "structure": {"cell": {"a": 5.658, "c": 6.529}, "sites": [["Bi", "1a", 0, 0, 0], ["In", "1b", 0, 0, 0.5], ["V", "2d", "1/3", "2/3", 0.2037], ["O", "2d", "1/3", "2/3", 0.9563], ["O", "6i", 0.1618, 0.8382, 0.278]], "relaxed_in": "r²SCAN", "starting_structure": "a calculated one from the Alexandria database"}, "values": {"electron_mass_mₑ": 2.2, "electron_masses_by_direction_mₑ": {"in the ab plane": 1.5, "along c": "over 50"}, "electron_density_of_states_mass_mₑ": 6.8, "effective_density_of_conduction_states_at_300_K_per_cm3": 4.5e+20, "conduction_bottom_at": "Γ", "distance_to_the_next_conduction_band_eV": 0.0, "hole_mass_mₑ": 2.4, "hole_masses_by_direction_mₑ": {"in the ab plane": 7.5, "along c": 0.99}, "hole_density_of_states_mass_mₑ": 4.9, "effective_density_of_valence_states_at_300_K_per_cm3": 2.7e+20, "valence_top_at": "H", "distance_to_the_next_valence_band_eV": 0.53}, "ground_state": {"method": "r²SCAN", "program": "dft", "energy_above_hull_meV_per_atom": 87, "magnetic_order": "none"}, "notes_on_the_results": {"notes": ["Electrons, whose edge lies at Γ: 1.47 mₑ in the ab plane and 140 along c, with a harmonic mean of 2.19. Their density-of-states mass, with all bands and valleys, is 6.81 mₑ. Two bands meet at the edge, to within 5 meV.", "HSE06 puts the conduction bottom at A, so the electrons' masses may differ from these.", "With spin–orbit coupling the conduction bottom is at A, so the electrons' masses may differ from these.", "The remaining notes are on the crystal's structure and ground state.", "Without spin–orbit coupling, a wide gap in r²SCAN of an oxide of Bi is typically within about 10% of the measured edge of absorption."]}, "run_times": {"this_property": ["r²SCAN single point with band energies, 2 runs (12 atoms, 4×4×4 k-mesh): 12 s (bands at 71 k-points) and 14 s (bands at 55 k-points) on 4 vCPUs (AMD EPYC).", "r²SCAN single point with band energies, 3 runs (12 atoms, 4×4×4 k-mesh): from 9 s (bands at 226 k-points) to 12 s (bands at 320 k-points) on 16 vCPUs (AMD EPYC), summing to 31 s.", "BoltzTraP2, band interpolation and Boltzmann transport (12 atoms, 6 bands, 312 irreducible k-points): 7 s on 4 vCPUs (AMD EPYC).", "Together these used 10 vCPU-minutes."]}}